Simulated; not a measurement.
{"formula": "V0.25Hf0.75B2", "space_group": "P6/mmm", "property": "random alloy", "of": {"alloy": "V1-xHfxB2", "x": 0.75}, "method": {"name": "r²SCAN on a special quasirandom cell of 60 atoms, at 0 K and without the entropy of mixing", "program": "The DFT code, and icet 4.0 for the arrangement", "known_error": "We have no test on such alloys, and in our tests on eight alloys of two metals, the mixing energy missed the measured or fitted one by 17 meV per atom on average, and by 48 in Cu–Au."}, "notes": ["Neither end member was found to have moments, and the cell was calculated without spin.", "The distances are means over each shared site's 12 nearest atoms.", "The formation energy is relative to hcp Hf, bcc V and α-rhombohedral B."], "values": {"mixing_energy_meV_per_atom": 54.8, "interaction_parameter_eV_per_shared_site": 0.877, "formation_energy_eV_per_atom": -0.941, "density_g_per_cm3": 9.89, "volume_Å3_per_atom": 9.41, "volume_above_vegards_law_percent": 1.0, "mean_nearest_neighbour_distances_Å": {"V–B": 2.44, "Hf–B": 2.48}}, "structure": {"cell": {"a": 3.098, "c": 3.397}, "sites": [[{"V": 0.25, "Hf": 0.75}, "1a", 0, 0, 0], ["B", "2d", "1/3", "2/3", 0.5]], "relaxed_in": "r²SCAN", "starting_structure": "one between the relaxed VB2 and HfB2, both begun in the structure of VB2, which is a measured one from the Crystallography Open Database"}, "ground_state": {"method": "r²SCAN", "program": "dft", "energy_above_hull_meV_per_atom": 55}, "notes_on_the_results": {"notes": ["The mixing energy takes the end members on the cell's own k-points, and would be 54.7 meV per atom with them on their usual meshes. In our tests on small cells of metals, the k-points left errors of up to 4 meV per atom in the mixing energy.", "The structure is the supercell's average, in VB2's symmetry, and the atoms lie up to 0.07 Å from its sites. A learned potential took the relaxation's first steps, and DFT finished it."]}, "run_times": {"this_property": ["r²SCAN single point, 9 runs: from 3 s (3 atoms, 8×8×8 k-mesh, spin-polarised) to 17 s (3 atoms, 3,600 k-points) on 4 vCPUs, summing to 50 s.", "r²SCAN relaxation, 2 runs (3 atoms): 6 s (1,764 k-points, 6 steps) and 13 s (22×22×22 k-mesh, 5 steps) on 4 vCPUs (Intel Xeon).", "r²SCAN single point with band energies (3 atoms, 13×13×13 k-mesh, bands at 632 k-points): 5 s on 4 vCPUs (AMD EPYC).", "The learned potential PET-MAD, first guess at the structure, which DFT may not use (3 atoms): 11 s on 4 vCPUs (Intel Xeon).", "r²SCAN single point, 6 runs (3 atoms): from 4 s (7×7×7 k-mesh, spin-polarised) to 36 s (3,600 k-points) on 4 vCPUs (AMD EPYC), summing to 60 s.", "r²SCAN single point (60 atoms, 180 k-points): 2.9 min on 16 vCPUs (AMD EPYC).", "r²SCAN relaxation, 4 runs (3 atoms): from 5 s (648 k-points, 2 steps) to 16 s (8,379 k-points, 5 steps) on 4 vCPUs (AMD EPYC), summing to 33 s.", "r²SCAN relaxation (60 atoms, 80 k-points, 5 steps): 2.6 min on 16 vCPUs (AMD EPYC).", "r²SCAN single point with band energies (3 atoms, 1,617 k-points, bands at 500 k-points): 7 s on 4 vCPUs (AMD EPYC).", "The learned potential PET-MAD, relaxations of the shaken end members, with the choice of their supercell (60 atoms): 25 s on 4 vCPUs (Intel Xeon).", "icet and the learned potential PET-MAD, search for a special quasirandom structure, and its relaxation to start DFT from (60 atoms): 32 s on 4 vCPUs (AMD EPYC).", "Together these used 1.7 vCPU-hours.", "Its runs, timed or not, include those on its pure end members."]}}